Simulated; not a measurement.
{"formula": "BaMgRhIn3", "space_group": "Pmma", "property": "vacancy", "of": {"defect": "Mg vacancy", "charge": 0}, "method": {"name": "r²SCAN supercell, relaxed in a fixed cell", "program": "dft", "known_error": "In 25 pure metals the vacancy's energy was 0.3 eV from the measured one on average and up to 1.1 eV off; no alloy or metallic compound was checked, and of magnetic compounds only two oxides, whose O vacancies were 0.3 and 0.9 eV too high."}, "notes": ["It is in a supercell of 48 atoms that repeats every 11.8 Å.", "In the compound the chemical potential of Mg is at most its element's, and wherever it is lower, the vacancy costs less by as much."], "structure": {"cell": {"a": 8.594, "b": 4.379, "c": 8.027}, "sites": [["Ba", "2e", 0.25, 0, 0.4048], ["Mg", "2a", 0, 0, 0], ["Rh", "2e", 0.25, 0, 0.8183], ["In", "2f", 0.25, 0.5, 0.0538], ["In", "4j", 0.0656, 0.5, 0.7224]], "relaxed_in": "r²SCAN", "starting_structure": "a calculated one, made by putting other elements into a structure from the Materials Project or the Crystallography Open Database and relaxing it with the learned potential PET-OMat"}, "values": {"formation_energy_with_its_atom_put_in_its_element_eV": 1.84, "the_same_with_no_atom_moved_eV": 1.95, "element_as": "hcp Mg (space group P6_3/mmc)", "change_of_net_moment_muB": 0.0}, "ground_state": {"method": "r²SCAN", "program": "dft", "energy_above_hull_meV_per_atom": 42, "magnetic_order": "none"}, "notes_on_the_results": {"notes": ["Relaxing moves the nearest atoms: 2 Rh by 0.02 Å outwards; 4 In by 0.11 Å inwards.", "A learned potential (PET-OMat) gave DFT its first guess, and found no other low minimum by pushing the atoms around this vacancy."]}, "run_times": {"this_property": ["The learned potential PET-OMat, relaxations of a supercell with a vacancy (47 atoms, 1 defect position): 33 s on 16 vCPUs (AMD EPYC).", "r²SCAN relaxation in a fixed cell, 2 runs (16 k-points, 4 steps): 37 s (47 atoms) and 51 s (48 atoms) on 16 vCPUs (Intel Xeon).", "r²SCAN single point, 5 runs: from 12 s (12 atoms, 500 k-points) to 1.9 min (47 atoms, 5×5×5 k-mesh) on 16 vCPUs (Intel Xeon), summing to 4.5 min.", "r²SCAN single point (12 atoms, 64 k-points): 12 s on 4 vCPUs (Intel Xeon).", "Together these used 1.7 vCPU-hours.", "Its runs, timed or not, include those on the perfect crystal, but not any shared ones behind its element's energy."]}}